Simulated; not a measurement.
{"formula": "CdS", "space_group": "F-43m", "property": "relaxed structure and ground state", "method": {"name": "vdW-DF3-opt2", "program": "VASP 6.6.1", "in_general": "The crystal is relaxed with density functional theory in VASP, a plane-wave PAW code, using vdW-DF3-opt2, a nonlocal van der Waals functional, with spin. DFT starts from a learned potential's guess (PET-MAD or PET-OMat) where that lies near the starting structure, and from the starting structure too where the guess goes far. A few collinear magnetic orders are tried wherever a moment survives, and the relaxation keeps the starting symmetry unless such an order lowers it. All this is at 0 K, for perfectly ordered crystals, without zero-point energy, spin–orbit coupling or a Hubbard U. VASP gives the energies, forces and stresses, and our own optimiser moves the atoms and the cell, with the stress corrected for the finite cutoff."}, "values": {"volume_Å3_per_atom": 25.23, "density_g_per_cm3": 4.75, "formation_energy_eV_per_atom": -0.65, "band_gap_eV": 0.93, "least_direct_gap_eV": 0.93, "magnetic_order": "none"}, "structure": {"cell": {"a": 5.866}, "sites": [["Cd", "4a", 0, 0, 0], ["S", "4c", 0.25, 0.25, 0.25]], "relaxed_in": "vdW-DF3-opt2", "starting_structure": "a measured one from the Crystallography Open Database", "before_relaxation": {"space_group": "F-43m", "cell": {"a": 5.81}, "sites": [["Cd", "4a", 0, 0, 0], ["S", "4c", 0.25, 0.25, 0.25]]}}, "measured": ["Measured at an unlisted temperature: a = 5.810 Å (Angewandte Chemie (German Edition) 46, 538, 1933; COD 1011251). Cells that old were often given in kX units, and so may be 0.2% too short. The relaxed volume is 2.9% larger."], "notes_on_the_results": {"notes": ["Relaxed CdS: space group F-43m, 2 atoms in the primitive cell, 25.23 Å³ per atom, 4.75 g/cm³", "Neighbours: Cd has 4 S at 2.54 Å [CdS₄ tetrahedron]. S has 4 Cd at 2.54 Å.", "Formation energy: −0.650 eV per atom, from hcp Cd (space group P6_3/mmc) and orthorhombic S₈ (space group Fddd).", "Magnetism: no moments survive from a start with parallel spins.", "Band gap (vdW-DF3-opt2): 0.93 eV, direct, at Γ."]}, "run_times": {"this_calculation": ["VASP, vdW-DF3-opt2 single point, 3 runs (2 atoms): from 10 s (7×7×7 k-mesh) to 26 s (1,024 k-points) on 16 vCPUs, summing to 47 s.", "The learned potential PET-OMat, finite-difference Hessian to precondition DFT's relaxation (2 atoms): 7 s on 4 vCPUs (AMD EPYC).", "VASP, vdW-DF3-opt2 relaxation (2 atoms, 6×6×6 k-mesh, 2 steps): 18 s on 16 vCPUs (Intel Xeon).", "VASP, vdW-DF3-opt2 single point with band energies (2 atoms, 7×7×7 k-mesh, bands at 98 k-points): 21 s on 16 vCPUs (Intel Xeon).", "Together these used 23 vCPU-minutes."]}}